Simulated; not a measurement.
{"formula": "Y2Ni3Ga6", "space_group": "P-62m", "property": "optical response and colour of a metal", "method": {"name": "r²SCAN", "program": "dft", "known_error": "In our tests on 21 metals, its reflectance near 633 nm missed the measured one by 4 percentage points in the median, but by 19 to 28 in copper, TiN and AuAl₂, and in an earlier test by 38 in VN."}, "notes": ["The spectrum is that of independent particles, without local fields or spin–orbit coupling. The free electrons' damping isn't calculated, but taken as 0.1 eV. The transitions between bands are smeared by 0.1 eV, and their lifetimes, which would smooth peaks and dips, are left out.", "A reflectance is a flat surface's at normal incidence, and the colour is that of its mirror reflection in daylight. They and ε are means over polarisations. The film is free-standing and has that mean ε, and the sunlight is AM1.5G. The sphere is far smaller than the wavelength, and a value for a range is a mean over photon energy. The dip is the lowest clear local minimum from 390 to 750 nm, and its place is only rough.", "The lowest plasmon is taken as the first energy at which ε₁ rises through zero with an ε₂ under 2, or under 5 if that zero is sharp. The strongest peak of energy loss can lie far higher. Over 8 eV ε₁ often grazes zero, so the plasmon can be many eV wide, and another zero could have counted. Its energy hasn't been tested against measurement."], "values": {"unscreened_plasma_energy_of_free_electrons_eV": 3.53, "least_unscreened_plasma_energy_over_polarisations_eV": 2.95, "polarisation_of_plasmon_and_onset": "along c", "lowest_plasmon_eV": 14.28, "interband_onset_eV": null, "reflectance_percent": {"450 nm": 48, "550 nm": 44, "633 nm": 55, "650 nm": 56}, "permittivity_at_633_nm": {"ε1": -5.0, "ε2": 12}, "dip_in_reflectance": {"wavelength_nm": 510, "reflectance_percent": 39}, "interband_ε2": {"0.5 eV": 108, "0.75 eV": 100, "1 eV": 49, "1.25 eV": 29, "1.5 eV": 16, "2 eV": 11, "3 eV": 13, "5 eV": 9.8}, "plasmonic_quality_−ε1/ε2_at_633_nm": 0.42, "colour_CIELAB": {"L*": 73, "a*": 11, "b*": 0, "C*": 11}, "sunlight_absorbed_by_an_opaque_piece_percent": 37, "daylight_through_a_10_nm_film_percent": 39, "width_of_hyperbolic_range_eV": 0.0, "absorption_of_a_small_sphere_in_water_um2_per_um3": {"400 to 700 nm": 19, "700 to 1350 nm": 4.9}, "mean_interband_ε2_from_800_to_2500_nm": 58}, "structure": {"cell": {"a": 7.359, "c": 3.98}, "sites": [["Y", "2c", "1/3", "2/3", 0], ["Ni", "3g", 0.3673, 0, 0.5], ["Ga", "3f", 0.2012, 0, 0], ["Ga", "3g", 0.6909, 0, 0.5]], "relaxed_in": "r²SCAN", "starting_structure": "a calculated one from the Alexandria database"}, "ground_state": {"method": "r²SCAN", "program": "dft", "energy_above_hull_meV_per_atom": 88, "magnetic_order": "none"}, "notes_on_the_results": {"notes": ["The free electrons' plasma energy is 3.53 eV (2.9 across c and 4.5 along c). The plasmon is given for light polarised along c, where the crystal conducts best. That polarisation's ε₁ first rises through zero at 2.36 eV, but with an ε₂ of 7.7 that is too damped to count as a plasmon. The lowest zero that is sharp, or has little loss, is the plasmon at 14.28 eV.", "Up to 8 eV, the mean ε₂ of the transitions between bands has a local peak of 14 at 2.7 eV. For light polarised along c, the ε₂ of the transitions between bands is already over 1 at 0.3 eV, the lowest energy that is looked at, so no onset is given. A clear window, in which it stays under 1 just above the plasmon, is looked for only where the plasmon lies under 5 eV.", "At 633 nm, depending on the polarisation, it reflects 53% across c and 60% along c, a contrast of 7 points.", "Between 0.5 and 5 eV, a small sphere of it in water absorbs with its most prominent peak at 2.28 eV, where its cross-section for each volume is 23 μm² per μm³ and ε is −2.8 + 7.9i for the polarisation that absorbs most. By 5 eV that cross-section has risen further, to 52. The sphere's plasmon needs ε₁ near −3.5 and a small ε₂.", "From 2.62 eV to 3.50 eV, ε₁ is negative for one polarisation and positive for another, and that is the widest of several such stretches. But to count as hyperbolic it has to be larger in size than ε₂ in both, and no such range is 0.05 eV wide. Within that stretch it comes nearest at 2.72 eV, where ε is 4.4 + 13i across c and −5.6 + 16i along c."]}, "run_times": {"this_property": ["r²SCAN single point with independent-particle optics (11 atoms, 396 k-points, 160 bands, k·p interpolation between the k-points): 76 s on 4 vCPUs (AMD EPYC)."]}}